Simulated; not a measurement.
{"material": "amorphous As₂₈Sb₆Te₅₂Se₁₄", "nominal_atomic_percent": {"As": 28.0, "Sb": 6.0, "Se": 14.0, "Te": 52.0}, "how_its_cells_were_made": "A learned potential (a NEP) cooled 6 melts of about 100 atoms (starting temperature 1200 K) at 0.7 K/ps, under 0.3 GPa, and another, PET-MAD, annealed them. VASP, in r²SCAN+rVV10 without spin, then relaxed each glass's atoms and volume at 0 K. The melts were cooled under a load, which was chosen to bring six trial glasses near their measured densities. So fast a quench leaves more disorder than a real glass has, and the composition may really crystallise or unmix.", "cell": "Number 5 of 6. One cell's values scatter about the glass's.", "atoms_in_the_cell": {"As": 28, "Sb": 6, "Se": 14, "Te": 52}, "structure": {"method": "A learned potential's quench, last relaxed in r²SCAN+rVV10 by our DFT code.", "cubic_cell_side_angstrom": 14.846, "positions_angstrom": {"As": [[4.62, 13.0, 11.17], [5.36, 13.84, 5.05], [9.57, 2.64, 12.37], [2.12, 5.86, 1.63], [3.94, 10.48, 4.55], [8.42, 14.74, 0.28], [11.8, 8.17, 0.17], [2.62, 11.93, 6.13], [6.73, 13.26, 14.04], [11.2, 5.48, 9.7], [8.51, 11.72, 13.25], [11.9, 12.98, 11.94], [7.53, 13.57, 2.32], [5.34, 1.45, 12.32], [13.34, 0.16, 0.24], [11.53, 8.97, 8.99], [6.66, 14.26, 11.78], [11.52, 11.45, 8.86], [5.22, 9.3, 13.73], [1.13, 5.31, 10.7], [0.62, 10.47, 6.15], [1.57, 8.13, 6.29], [8.78, 10.41, 0.51], [9.06, 3.88, 0.43], [12.53, 2.91, 2.22], [0.68, 10.52, 3.68], [1.45, 3.23, 5.33], [0.49, 12.11, 9.05]], "Sb": [[10.78, 2.39, 6.03], [10.5, 6.01, 3.77], [5.22, 1.57, 8.21], [4.99, 3.14, 4.42], [14.24, 11.29, 0.23], [14.15, 4.83, 14.18]], "Se": [[10.91, 2.57, 14.45], [0.68, 3.32, 7.61], [12.76, 0.55, 2.62], [14.78, 3.21, 1.3], [2.54, 10.93, 8.92], [12.43, 6.25, 1.37], [1.01, 6.82, 14.58], [0.5, 13.66, 0.48], [10.04, 14.19, 11.16], [6.93, 14.47, 8.14], [12.89, 4.01, 10.4], [3.14, 4.92, 5.11], [6.58, 3.06, 6.53], [3.91, 8.45, 5.83]], "Te": [[6.9, 10.21, 11.88], [14.08, 8.44, 9.42], [0.78, 12.64, 11.63], [9.6, 5.2, 11.89], [6.04, 5.98, 2.66], [1.52, 13.13, 3.89], [3.77, 8.07, 9.12], [3.17, 0.37, 11.23], [9.18, 7.93, 14.63], [2.9, 7.18, 11.64], [4.39, 13.19, 2.52], [9.08, 3.64, 3.0], [7.85, 7.82, 3.76], [11.82, 11.49, 6.24], [2.71, 4.0, 9.03], [12.27, 0.67, 7.67], [2.14, 10.36, 0.96], [5.73, 5.4, 14.12], [5.04, 12.68, 8.59], [14.27, 9.88, 12.08], [7.87, 7.3, 9.5], [9.59, 12.23, 3.25], [1.21, 14.52, 8.16], [3.41, 11.17, 13.41], [6.73, 2.8, 10.46], [3.85, 4.02, 0.75], [8.68, 6.17, 5.97], [12.78, 4.05, 4.77], [3.88, 7.81, 1.94], [14.42, 14.65, 5.94], [12.84, 8.12, 5.34], [3.2, 1.19, 5.47], [1.23, 3.42, 12.47], [12.57, 7.51, 12.48], [13.75, 14.81, 11.56], [5.64, 6.2, 8.25], [10.18, 13.65, 5.62], [7.02, 2.09, 0.36], [5.1, 5.15, 11.43], [8.89, 11.52, 9.15], [13.09, 10.88, 2.86], [8.36, 9.27, 7.6], [9.62, 4.05, 8.05], [13.33, 6.33, 7.38], [6.34, 11.36, 5.25], [7.35, 0.51, 4.21], [10.42, 9.02, 11.42], [3.95, 0.49, 1.01], [0.34, 7.39, 3.99], [11.35, 1.75, 10.65], [6.29, 10.13, 1.16], [11.59, 13.06, 14.65]]}}, "density": {"method": "The volume that VASP's r²SCAN+rVV10 gave after the learned potential's quench.", "known_error": "It was about 4% under the measured density in 32 chalcogenide glasses and films.", "g_per_cm3": 5.36}, "thermal_conductivity": {"method": "Calculated by the harmonic theory of Allen and Feldman, in r²SCAN+rVV10 without spin, by our plane-wave PAW DFT code. That relaxed the cell's atoms again at its volume, to 0.003 eV/Å, and found its force constants by perturbation theory, at 300 eV and Γ. They were interpolated to 4×4×4 wavevectors. The long-ranged forces of the Born charges are left out in this cell, where the filled and empty levels at that k-point, which may be a defect's, lie within 0.5 eV, and the levels there are smeared by 0.05 eV. A mode's diffusivity sums its couplings to the others by the heat flux, and we gave that sum's delta function a Gaussian's standard deviation of 0.29 meV, which is four spacings of the lower half of the modes. The modes have Bose–Einstein statistics, and the structure is frozen at every temperature. Anharmonicity, the long free paths of sound waves, any electrons' heat and a film's interfaces are left out.", "known_error": "It usually reads low, and it failed its check on changes. For about 35 chalcogenide glasses and films at room temperature, it gave a median of about 0.75 of the measured value, and 0.6 to 1.15 for eight in ten. Most bulk selenides read about 0.7, as did Ge₂Sb₂Te₅, the best-measured film, while one laboratory's films and two Te-rich glasses mostly read high. It followed the changes among bulk Ge–Ga–Se glasses, but among like tellurides it did worse than assuming none. Other temperatures are unchecked, and many such glasses soften or crystallise below 600 K.", "cautions": ["Some of these results are doubtful; see the notes after them."], "at_300_k_w_per_m_k": 0.14, "along_x_y_and_z_at_300_k_w_per_m_k": [0.124, 0.133, 0.163], "by_temperature_w_per_m_k": {"100 K": 0.133, "150 K": 0.137, "200 K": 0.139, "250 K": 0.139, "300 K": 0.14, "400 K": 0.14, "500 K": 0.141, "600 K": 0.141}, "notes_on_the_results": {"cautions": ["In this cell, some interpolated modes away from Γ are imaginary, and are left out."]}}, "run_times": ["r²SCAN+rVV10 relaxation, perturbation theory and Allen–Feldman sums in our DFT code (100 atoms): 3,836 s on 16 vCPUs (Intel Xeon)."]}